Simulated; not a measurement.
{"formula": "TiCoNiRh", "space_group": "Pmmm", "property": "relaxed structure and formation energy", "method": {"name": "r²SCAN", "program": "dft", "known_error": "On magnetic metals in our tests, it missed measured formation enthalpies by 0.08 eV per atom and volumes by 2% on average. Its competing phases and elements may have used any of our builds. Put on one zero, their energies agreed within 0.13 meV per atom in nine of ten, but about one magnetic run in fifty ended in another state."}, "notes": ["A learned potential took the relaxation's first steps, and DFT finished it. No distortion of lower symmetry was looked for, except any that an order of spins or orbitals brings, so the crystal may be unstable against one.", "The hull is built from a list of measured and predicted phases of these elements, in the same method. Most of those were relaxed by a learned potential and then loosely by DFT, which in a few left the potential's cell as it was.", "In our tests the cohesive energies of 22 transition metals missed by 0.4 eV per atom on average, and a compound carries its elements' errors in proportion.", "The states at the Fermi level are averaged over about 0.1 eV.", "Our list of phases has no other structure of this formula, so none was compared.", "r²SCAN puts the magnetic metals Cr, Fe and Co too low in energy beside many of their compounds, so one that has been made can seem unstable, most of all where that element is among its competing phases. In our tests, the formation energies of CoSb, Co₂P, Zr₂Co, HfCo₂, FeGe, FeSi and Cr₃Si lay about 0.1 to 0.2 eV per atom above measured ones, but those of Pt's alloys with Cr or Fe (CrPt₃, FePt, FePt₃ and Fe₃Pt) lay about as far below.", "r²SCAN can give a metal moments that are too large, or that the real one lacks, and can choose the wrong order."], "values": {"formation_energy_eV_per_atom": -0.461, "energy_above_hull_meV_per_atom": 43, "cohesive_energy_eV_per_atom": 5.34, "band_gap_eV": 0.0, "states_at_fermi_level_per_eV_per_atom": 0.5, "unenhanced_sommerfeld_coefficient_mJ_per_K2_per_mol_of_atoms": 1.18, "density_g_per_cm3": 8.91, "volume_Å3_per_atom": 12.51, "magnetic_order": "ferromagnetic", "kind_of_order_is_decided_in_this_method": true, "net_moment_μB_per_formula_unit": 1.66, "dimensions_of_bonding": 3, "is_polar": false, "nearest_neighbours_Å": {"Co–Rh": 2.59, "Ti–Ni": 2.59}, "neighbours": {"Ti": "4 Ni at 2.59 Å, 4 Rh at 2.60 Å and 4 Co at 2.62 Å [cuboctahedron]", "Co": "4 Rh at 2.59 Å, 4 Ni at 2.60 Å and 4 Ti at 2.62 Å [cuboctahedron]", "Ni": "4 Ti at 2.59 Å, 4 Co at 2.60 Å and 4 Rh at 2.62 Å [cuboctahedron]", "Rh": "4 Co at 2.59 Å, 4 Ti at 2.60 Å and 4 Ni at 2.62 Å [cuboctahedron]"}, "shortest_distances_of_other_pairs_Å": {"Ti–Ti": 3.63, "Co–Co": 3.63, "Ni–Ni": 3.63, "Rh–Rh": 3.63}, "lowest_mixture_of_other_formulas": [{"formula": "TiNi3", "space_group": "P6_3/mmc", "share_of_atoms": 0.333, "formation_energy_eV_per_atom": -0.465, "structure_is_from": "the Materials Project"}, {"formula": "Co", "share_of_atoms": 0.25}, {"formula": "Ti3Rh5", "space_group": "Pbam", "share_of_atoms": 0.222, "formation_energy_eV_per_atom": -0.838, "structure_is_from": "the Materials Project"}, {"formula": "Ti3Rh4", "space_group": "P-1", "share_of_atoms": 0.194, "formation_energy_eV_per_atom": -0.841, "structure_is_from": "our own calculations"}], "energy_above_that_mixture_meV_per_atom": 43}, "structure": {"cell": {"a": 3.722, "b": 3.634, "c": 3.699}, "sites": [["Ti", "1a", 0, 0, 0], ["Co", "1d", 0.5, 0, 0.5], ["Ni", "1g", 0, 0.5, 0.5], ["Rh", "1f", 0.5, 0.5, 0]], "relaxed_in": "r²SCAN", "before_relaxation": {"source": "a calculated one from the Alexandria database", "space_group": "Pmmm", "cell": {"a": 3.679, "b": 3.684, "c": 3.758}, "sites": [["Ti", "1a", 0, 0, 0], ["Co", "1d", 0.5, 0, 0.5], ["Ni", "1g", 0, 0.5, 0.5], ["Rh", "1f", 0.5, 0.5, 0]]}}, "notes_on_the_results": {"notes": ["The formation energy is relative to ω-Ti (lower in r²SCAN than its usual form), ferromagnetic fcc Co (lower in r²SCAN than its usual form), ferromagnetic fcc Ni and fcc Rh."]}, "run_times": {"relaxation_and_ground_state": ["The learned potential PET-OMat, first guess at the structure, which DFT may not use (4 atoms): 10 s on 4 vCPUs (AMD EPYC).", "r²SCAN single point (4 atoms, 200 k-points, spin-polarised): 20 s on 4 vCPUs (AMD EPYC).", "r²SCAN relaxation (4 atoms, 686 k-points, spin-polarised, 6 steps): 21 s on 4 vCPUs (AMD EPYC).", "r²SCAN relaxation, 3 runs (spin-polarised): from 14 s (8 atoms, 350 k-points, 6 steps) to 26 s (4 atoms, 4,056 k-points, 5 steps) on 16 vCPUs (AMD EPYC), summing to 60 s.", "r²SCAN single point, 13 runs (light settings): from 8 s (4 atoms, 896 k-points) to 24 s (8 atoms, 448 k-points, spin-polarised) on 4 vCPUs (AMD EPYC), summing to 3.6 min.", "r²SCAN single point, 3 runs (spin-polarised): from 13 s (8 atoms, 900 k-points) to 17 s (16 atoms, 224 k-points, light settings) on 16 vCPUs (AMD EPYC), summing to 43 s.", "r²SCAN single point with band energies (4 atoms, 4,056 k-points, bands at 667 k-points, spin-polarised): 19 s on 16 vCPUs (AMD EPYC).", "Together these used 50 vCPU-minutes."]}}